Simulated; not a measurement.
{"formula": "C6H8ClN3O2", "space_group": "P2_1/c", "property": "spin–orbit splittings at the band edges", "method": {"name": "r²SCAN with spin–orbit coupling", "program": "dft", "known_error": "In our tests on 11 semiconductors with no atom heavier than tellurium, r²SCAN's split-off energies were typically 5% under the measured ones (in Carrier and Wei, arXiv:cond-mat/0403409), while its gaps are usually too narrow, and its spin splittings have had only one test against measurement (Sakano et al., arXiv:1205.3005)."}, "notes": ["The bands, and so the gap, were made self-consistent with spin–orbit coupling, with no atom moved.", "The crystal has an inversion, which with time reversal keeps every level twofold, so no band's spins are split.", "Coordinates of k are in the reciprocal axes of the conventional cell.", "The remaining notes are on the crystal's structure and ground state.", "In a crystal of molecules, the gap in r²SCAN+rVV10 was typically 35 to 45% narrower than by G₀W₀ in our tests."], "values": {"r²SCAN_gap_without_the_coupling_eV": 2.57, "r²SCAN_gap_with_the_coupling_eV": 2.57, "valence_top_at": "near k = (0.33, 0, −0.04)", "conduction_bottom_at": "near k = (0.5, 0, −0.29)", "valence_spin_splitting_meV": 0, "valence_spin_splitting_coefficient_α_eV_Å": 0, "conduction_spin_splitting_meV": 0, "conduction_spin_splitting_coefficient_α_eV_Å": 0}, "structure": {"cell": {"a": 11.888, "b": 10.669, "c": 6.019, "beta": 97.1}, "sites": [["C", "4e", 0.0591, 0.0827, 0.2555], ["C", "4e", 0.1324, 0.5297, 0.7704], ["C", "4e", 0.1846, 0.7222, 0.7942], ["C", "4e", 0.2812, 0.6507, 0.7881], ["C", "4e", 0.3134, 0.0848, 0.2418], ["C", "4e", 0.3503, 0.0913, 0.0107], ["H", "4e", 0.0264, 0.552, 0.2253], ["H", "4e", 0.0575, 0.1302, 0.0943], ["H", "4e", 0.0855, 0.1511, 0.3866], ["H", "4e", 0.1804, 0.677, 0.3059], ["H", "4e", 0.2607, 0.165, 0.2712], ["H", "4e", 0.389, 0.0856, 0.3646], ["H", "4e", 0.4015, 0.0115, 0.9739], ["H", "4e", 0.3968, 0.1775, 0.9919], ["O", "4e", 0.407, 0.6916, 0.3038], ["O", "4e", 0.4718, 0.6169, 0.8192], ["N", "4e", 0.0935, 0.6469, 0.7843], ["N", "4e", 0.2467, 0.5269, 0.7735], ["N", "4e", 0.3929, 0.6931, 0.8045], ["Cl", "4e", 0.2295, 0.0914, 0.7964]], "relaxed_in": "r²SCAN+rVV10", "starting_structure": "a measured one from the Crystallography Open Database"}, "ground_state": {"method": "r²SCAN+rVV10", "program": "dft", "energy_above_hull_meV_per_atom": 409, "magnetic_order": "none"}, "notes_on_the_results": {"notes": ["Without the coupling, neither edge is a threefold level that lies clear of the other bands, so no split-off energy is given.", "The remaining notes are on the crystal's structure and ground state.", "Its volume ends 9% smaller than in the measured structure from which it began. The calculation leaves out thermal and zero-point expansion."]}, "run_times": {"this_property": ["r²SCAN single point, 2 runs (80 atoms): 10 s (16 k-points) and 21 s (54 k-points) on 16 vCPUs (Intel Xeon).", "r²SCAN single point with band energies, 2 runs (80 atoms, 16 k-points): 26 s (bands at 27 k-points) and 55 s (bands at 61 k-points) on 16 vCPUs (Intel Xeon).", "r²SCAN+SOC single point with band energies (80 atoms, 16 k-points, with a search for the band edges over many further k-points): 1.8 min on 16 vCPUs (Intel Xeon).", "Together these used 58 vCPU-minutes."]}}